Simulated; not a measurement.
{"formula": "AlN", "space_group": "F-43m", "property": "the electronic and static permittivities, Born charges and optical vibrations at Γ", "method": {"name": "the dielectric response, starting from the crystal as relaxed in PBE", "program": "our DFT code", "run_in": "PBE", "as_run": ["Our DFT code calculated the response to a field and the vibrations at Γ by perturbation theory in PBE, for the relaxed crystal."], "by_quantity": ["birefringence: PBE, of the electrons alone, at long wavelengths; in size", "refractive index: PBE, of the electrons alone, at long wavelengths"], "in_general": "Perturbation theory gives the electronic permittivity and, except in most magnets, the Born charges. Where it can't take the ground state's functional, another stands in. Harmonic vibrations give the ions' part. Against measurements, r²SCAN's electronic permittivity was typically 5% off (HSE06's 2%), at worst 31% high or 66% low, and the top frequency 3%. Across 120 crystals, r²SCAN's static permittivity was typically 4% off below 20, and 21% above. Our DFT code gives the electrons' response and force constants. A repeat uses VASP. Our own scripts take slopes where runs give only forces or Berry phases, impose symmetry and sum rules, find the modes, and apply Gonze and Lee's formulas."}, "notes": ["Our DFT code calculated the response to a field and the vibrations at Γ by perturbation theory in PBE, for the relaxed crystal."], "structure": {"cell": {"a": 4.403}, "sites": [["Al", "4a", 0, 0, 0], ["N", "4c", 0.25, 0.25, 0.25]], "relaxed_in": "PBE", "starting_structure": "a calculated one from the Materials Cloud three-dimensional crystals database, as copied in the data set Massive Atomic Diversity"}, "values": {"electronic_permittivity": 4.63, "static_permittivity": 8.7, "refractive_index": 2.151, "birefringence": 0, "lowest_optical_vibration_at_Γ_in_cm⁻¹": 635, "highest_vibration_at_Γ_without_the_longitudinal_shift_in_cm⁻¹": 635, "highest_vibration_at_Γ_with_the_longitudinal_shift_in_cm⁻¹": 869}, "notes_on_the_results": {"notes": ["Electronic permittivity ε∞, with the ions held: 4.63. Well below the gap and above the vibrations, the mean gives a refractive index of 2.151.", "Born charges in e, as means over directions: Al +2.55, N −2.55.", "Static permittivity, with the ions free and the cell held: 8.66. The ions' part comes from the vibration at 635 cm⁻¹, whose kinetic energy is 66% N and 34% Al.", "Optical vibrations at Γ, without the longitudinal shift, in cm⁻¹: 635* (×3). Those marked * are infrared-active. With the field that a long polar wave brings, the highest frequency in any direction is 869 cm⁻¹."]}, "run_times": {"this_calculation": ["Our DFT code, PBE DFPT Γ-point phonons, permittivity and Born charges with their ground state (2 atoms, 432 k-points, 576-point k-mesh for the field's response in a reduced basis): 9 s on 4 vCPUs (AMD EPYC)."]}}